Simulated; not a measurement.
{"formula": "AgCuP2O6", "space_group": "C2/c", "property": "effective masses", "method": {"name": "r²SCAN without spin–orbit coupling or phonons, as the bare bands' conductivity masses, averaged over each edge's carriers at 300 K", "program": "The DFT code and BoltzTraP2 26.3.1"}, "notes": ["A carrier's mass is the harmonic mean over directions.", "The distance to the next band is the least at one k-point, among the states within 0.1 eV of the edge.", "Coordinates of k are in the reciprocal axes of the conventional cell.", "The remaining notes are on the crystal's structure and ground state.", "r²SCAN binds monovalent Cu in oxides too weakly against divalent Cu and the metal, by about 0.1 eV for each Cu atom in our test against measurement. So it makes Cu₂O unstable against CuO and Cu, though the real one is stable.", "r²SCAN puts Cu's and Ag's filled d levels too high, so such a compound's gap is typically 0.8 to 1.5 eV too narrow, and can close."], "caution": "Some of these results are doubtful; see the notes after them.", "values": {"electron_mass_mₑ": 0.64, "electron_masses_by_direction_mₑ": {"at 23° from [101]": 0.5, "along b": 0.68, "at 21° from [10−1]": 0.85}, "electron_density_of_states_mass_mₑ": 0.65, "effective_density_of_conduction_states_at_300_K_per_cm3": 1.3e+19, "conduction_bottom_at": "Γ", "distance_to_the_next_conduction_band_eV": 1.83, "hole_mass_mₑ": 18, "hole_masses_by_direction_mₑ": {"at 24° from [10−1]": 12, "at 19° from [101]": 22, "along b": 27}, "hole_density_of_states_mass_mₑ": 18, "effective_density_of_valence_states_at_300_K_per_cm3": 1.9e+21, "valence_top_at": "zone-boundary point k = (1, 0, −0.5)", "distance_to_the_next_valence_band_eV": 0.0}, "structure": {"cell": {"a": 10.703, "b": 10.682, "c": 4.721, "beta": 106.02}, "sites": [["Ag", "4e", 0, 0.1127, 0.25], ["Cu", "4e", 0, 0.7195, 0.25], ["P", "8f", 0.2093, 0.4187, 0.2155], ["O", "8f", 0.1307, 0.3043, 0.1038], ["O", "8f", 0.1465, 0.0898, 0.7051], ["O", "8f", 0.16, 0.4675, 0.4871]], "relaxed_in": "r²SCAN", "starting_structure": "a calculated one from the Alexandria database"}, "ground_state": {"method": "r²SCAN", "program": "dft", "energy_above_hull_meV_per_atom": 83, "magnetic_order": "none"}, "notes_on_the_results": {"notes": ["Two bands meet at the valence top, to within 5 meV.", "The gap of these bands, 1.90 eV, is well under HSE06's with spin–orbit coupling, 3.29, so their edges may be other states than the real ones, or have other shapes."], "on_the_method": {"known_error": "We have no test on bands as narrow as its holes', whose masses depend strongly on the functional, and whose real carriers often hop as small polarons."}}, "run_times": {"this_property": ["r²SCAN single point with band energies, 5 runs (20 atoms, 36 k-points): from 7 s (bands at 65 k-points) to 29 s (bands at 320 k-points) on 16 vCPUs (AMD EPYC), summing to 1.7 min.", "r²SCAN single point with band energies (20 atoms, 36 k-points, bands at 1 k-point): 12 s on 4 vCPUs (AMD EPYC).", "BoltzTraP2, band interpolation and Boltzmann transport (20 atoms, 9 bands, 460 irreducible k-points): 6 s on 4 vCPUs (Intel Xeon).", "Together these used 28 vCPU-minutes."]}}